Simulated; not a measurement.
{"material": "amorphous Hf₀.₈Al₀.₂O₁.₉ on GaN", "family": "amorphous insulators on GaN and silicon carbide", "design": {"channel": "GaN", "host": "Hf", "guest": "Al", "share": 0.2, "nitrogen": 0}, "what": "one periodic stack of amorphous Hf₀.₈Al₀.₂O₁.₉ and GaN(0001), with two interfaces", "formula": "Al8Ga120Hf32H18N120O85", "method": "Quenched from the melt with the learned potential PET-MAD, and partly relaxed in r²SCAN with the channel's inner planes held. The barriers use this stack's line-up, HSE06 edges for the channel, and dielectric-dependent PBE0 edges for the vibrating glass. The channel is two mirrored halves, whose backs are capped with hydrogen and face each other across a gap.", "check_against_measurements": {"summary": "Barriers for holes were compared with 18 photoemission values from three groups, mostly of simple oxides on GaN. A change of insulator within one group's values was 0.63 eV off, against 1.03 eV for predicting no change, but among the metal oxides alone it was hardly better than predicting no change. Barriers for electrons failed the same check (1.6 eV off, no better than no change), and oxynitrides, the interface's own dipole and the other properties are unchecked.", "properties": {"barrier for holes": {"bar": "missed, with an error in a change of 0.63 eV, where 0.5 was allowed and predicting no change gives 1.03", "least_change_taken_as_resolved": "0.65 eV"}}, "failed": {"barrier for electrons": "an error in a change of 1.63 eV, against a bar of 0.50 and 1.60 for predicting no change"}}, "known_limit": "Against 12 measured cases on GaN and SiC, ten of this method's conduction edges were within about 0.8 eV, as often high as low. MgO's was about 3 eV too low, and that of an oxide of Al and Ti 1.5 eV too high. So a change in the barrier for electrons between insulators was no better than predicting none.", "caveats": ["By our own rule, a cell is partly crystallised if its cations' strongest Bragg peak is over half a perfect crystal's. Glassy ones have 0.15 to 0.4 of it, and some lie between.", "The hybrid's gaps of these glasses can miss those of real films by about 2 eV either way. Silica's is 9.9 eV against a measured 8.9 (Afanas'ev and Stesmans, 2000), and MgO's barriers on GaN are 2.3 eV for holes and 0.1 for electrons, against a measured 1.2 and 2.8 (Supardan and colleagues, 2019)."], "against_photoemission": "This very pair wasn't compared. In the check's HfO₂ on GaN, the barrier for holes is 0.31 eV above the median of 2 series of measurements (whose values span 1.3 eV). This design may miss by another amount.", "quench_ps": 13.8, "partly_crystallised": false, "strongest_bragg_peak_of_the_cations": 0.28, "barriers_ev": {"electrons": 1.881, "holes": 1.355}, "r2scan_gap_at_one_k_point_ev": 2.397, "largest_force_left_ev_angstrom": 0.087, "structure_from_learned_potential": {"lattice_angstrom": [[9.567, 5.524, 0.0], [-9.567, 5.524, 0.0], [0.0, 0.0, 46.511]], "sites_fractional": [["Ga", 0.9977, 0.4991, 0.6025], ["Ga", 0.1694, 0.8342, 0.6022], ["Ga", 0.0007, 0.0016, 0.6034], ["Ga", 0.167, 0.338, 0.6008], ["Ga", 0.3326, 0.6662, 0.6034], ["Ga", 0.3348, 0.1691, 0.6022], ["Ga", 0.5083, 0.5061, 0.6007], ["Ga", 0.6729, 0.832, 0.6058], ["Ga", 0.5026, 0.9964, 0.6031], ["Ga", 0.6682, 0.3282, 0.6034], ["Ga", 0.8356, 0.666, 0.6042], ["Ga", 0.8364, 0.1646, 0.602], ["N", 0.1655, 0.6662, 0.589], ["N", 0.3375, 0.0027, 0.5894], ["N", 0.1677, 0.1689, 0.5892], ["N", 0.3382, 0.5041, 0.5884], ["N", 0.5039, 0.8304, 0.5905], ["N", 0.5037, 0.3331, 0.5896], ["N", 0.6743, 0.6699, 0.5888], ["N", 0.8347, 0.997, 0.5889], ["N", 0.6673, 0.163, 0.5894], ["N", 0.8307, 0.498, 0.5897], ["N", 0.0016, 0.8336, 0.5903], ["N", 0.9994, 0.3346, 0.5884], ["Ga", 0.1665, 0.6664, 0.5473], ["Ga", 0.3342, 0.0004, 0.5473], ["Ga", 0.1664, 0.1665, 0.5472], ["Ga", 0.3341, 0.5012, 0.5469], ["Ga", 0.5012, 0.8326, 0.5481], ["Ga", 0.5007, 0.3332, 0.5473], ["Ga", 0.6685, 0.6682, 0.5473], ["Ga", 0.8331, 0.9988, 0.5475], ["Ga", 0.6666, 0.1661, 0.5474], ["Ga", 0.8328, 0.5001, 0.5476], ["Ga", 0.9997, 0.8332, 0.5478], ["Ga", 0.9995, 0.3335, 0.5469], ["N", 0.0, 0.5, 0.5336], ["N", 0.1667, 0.8333, 0.5336], ["N", 0.0, 0.0, 0.5336], ["N", 0.1667, 0.3333, 0.5336], ["N", 0.3333, 0.6667, 0.5336], ["N", 0.3333, 0.1667, 0.5336], ["N", 0.5, 0.5, 0.5336], ["N", 0.6667, 0.8333, 0.5336], ["N", 0.5, 0.0, 0.5336], ["N", 0.6667, 0.3333, 0.5336], ["N", 0.8333, 0.6667, 0.5336], ["N", 0.8333, 0.1667, 0.5336], ["Ga", 0.0, 0.5, 0.4916], ["Ga", 0.1667, 0.8333, 0.4916], ["Ga", 0.0, 0.0, 0.4916], ["Ga", 0.1667, 0.3333, 0.4916], ["Ga", 0.3333, 0.6667, 0.4916], ["Ga", 0.3333, 0.1667, 0.4916], ["Ga", 0.5, 0.5, 0.4916], ["Ga", 0.6667, 0.8333, 0.4916], ["Ga", 0.5, 0.0, 0.4916], ["Ga", 0.6667, 0.3333, 0.4916], ["Ga", 0.8333, 0.6667, 0.4916], ["Ga", 0.8333, 0.1667, 0.4916], ["N", 0.1667, 0.6667, 0.4778], ["N", 0.3333, 1.0, 0.4778], ["N", 0.1667, 0.1667, 0.4778], ["N", 0.3333, 0.5, 0.4778], ["N", 0.5, 0.8333, 0.4778], ["N", 0.5, 0.3333, 0.4778], ["N", 0.6667, 0.6667, 0.4778], ["N", 0.8333, 1.0, 0.4778], ["N", 0.6667, 0.1667, 0.4778], ["N", 0.8333, 0.5, 0.4778], ["N", 0.0, 0.8333, 0.4778], ["N", 1.0, 0.3333, 0.4778], ["Ga", 0.1667, 0.6667, 0.4357], ["Ga", 0.3333, 1.0, 0.4357], ["Ga", 0.1667, 0.1667, 0.4357], ["Ga", 0.3333, 0.5, 0.4357], ["Ga", 0.5, 0.8333, 0.4357], ["Ga", 0.5, 0.3333, 0.4357], ["Ga", 0.6667, 0.6667, 0.4357], ["Ga", 0.8333, 1.0, 0.4357], ["Ga", 0.6667, 0.1667, 0.4357], ["Ga", 0.8333, 0.5, 0.4357], ["Ga", 0.0, 0.8333, 0.4357], ["Ga", 1.0, 0.3333, 0.4357], ["N", 0.0, 0.5, 0.422], ["N", 0.1667, 0.8333, 0.422], ["N", 0.0, 0.0, 0.422], ["N", 0.1667, 0.3333, 0.422], ["N", 0.3333, 0.6667, 0.422], ["N", 0.3333, 0.1667, 0.422], ["N", 0.5, 0.5, 0.422], ["N", 0.6667, 0.8333, 0.422], ["N", 0.5, 0.0, 0.422], ["N", 0.6667, 0.3333, 0.422], ["N", 0.8333, 0.6667, 0.422], ["N", 0.8333, 0.1667, 0.422], ["Ga", 0.0, 0.5, 0.3799], ["Ga", 0.1667, 0.8333, 0.3799], ["Ga", 0.0, 0.0, 0.3799], ["Ga", 0.1667, 0.3333, 0.3799], ["Ga", 0.3333, 0.6667, 0.3799], ["Ga", 0.3333, 0.1667, 0.3799], ["Ga", 0.5, 0.5, 0.3799], ["Ga", 0.6667, 0.8333, 0.3799], ["Ga", 0.5, 0.0, 0.3799], ["Ga", 0.6667, 0.3333, 0.3799], ["Ga", 0.8333, 0.6667, 0.3799], ["Ga", 0.8333, 0.1667, 0.3799], ["N", 0.1667, 0.6667, 0.3661], ["N", 0.3333, 1.0, 0.3661], ["N", 0.1667, 0.1667, 0.3661], ["N", 0.3333, 0.5, 0.3661], ["N", 0.5, 0.8333, 0.3661], ["N", 0.5, 0.3333, 0.3661], ["N", 0.6667, 0.6667, 0.3661], ["N", 0.8333, 1.0, 0.3661], ["N", 0.6667, 0.1667, 0.3661], ["N", 0.8333, 0.5, 0.3661], ["N", 0.0, 0.8333, 0.3661], ["N", 1.0, 0.3333, 0.3661], ["H", 0.3333, 1.0, 0.3442], ["H", 0.1667, 0.1667, 0.3442], ["H", 0.3333, 0.5, 0.3442], ["H", 0.5, 0.8333, 0.3442], ["H", 0.6667, 0.6667, 0.3442], ["H", 0.6667, 0.1667, 0.3442], ["H", 0.8333, 0.5, 0.3442], ["H", 0.0, 0.8333, 0.3442], ["H", 1.0, 0.3333, 0.3442], ["Ga", 0.0019, 0.4983, 0.9984], ["Ga", 0.1672, 0.8328, 0.9998], ["Ga", 0.0014, 0.998, 0.0029], ["Ga", 0.164, 0.3333, 0.002], ["Ga", 0.3341, 0.6669, 0.0017], ["Ga", 0.3306, 0.1658, 0.0006], ["Ga", 0.5024, 0.5029, 0.9992], ["Ga", 0.6733, 0.838, 0.9996], ["Ga", 0.4998, 0.0019, 0.0012], ["Ga", 0.6684, 0.3352, 0.0004], ["Ga", 0.8367, 0.6698, 0.9997], ["Ga", 0.8332, 0.1712, 0.9992], ["N", 0.1666, 0.6636, 0.0142], ["N", 0.3315, 0.0006, 0.0144], ["N", 0.1671, 0.1667, 0.015], ["N", 0.3357, 0.5, 0.0137], ["N", 0.5035, 0.8348, 0.0133], ["N", 0.4998, 0.3349, 0.013], ["N", 0.6689, 0.6688, 0.0137], ["N", 0.8352, 0.0047, 0.0135], ["N", 0.6667, 0.1694, 0.0145], ["N", 0.8362, 0.5019, 0.0126], ["N", 0.0005, 0.8308, 0.0149], ["N", 0.9986, 0.3348, 0.0146], ["Ga", 0.166, 0.6658, 0.0557], ["Ga", 0.3328, 0.9999, 0.0559], ["Ga", 0.1672, 0.1667, 0.0565], ["Ga", 0.3341, 0.5, 0.0559], ["Ga", 0.5009, 0.8338, 0.0557], ["Ga", 0.5, 0.3336, 0.0555], ["Ga", 0.6672, 0.667, 0.0556], ["Ga", 0.8332, 0.0011, 0.0557], ["Ga", 0.6671, 0.1673, 0.0559], ["Ga", 0.8344, 0.5005, 0.0552], ["Ga", 0.0002, 0.8323, 0.0562], ["Ga", 0.9993, 0.3338, 0.0559], ["N", 0.0, 0.5, 0.0696], ["N", 0.1667, 0.8333, 0.0696], ["N", 0.0, 0.0, 0.0696], ["N", 0.1667, 0.3333, 0.0696], ["N", 0.3333, 0.6667, 0.0696], ["N", 0.3333, 0.1667, 0.0696], ["N", 0.5, 0.5, 0.0696], ["N", 0.6667, 0.8333, 0.0696], ["N", 0.5, 0.0, 0.0696], ["N", 0.6667, 0.3333, 0.0696], ["N", 0.8333, 0.6667, 0.0696], ["N", 0.8333, 0.1667, 0.0696], ["Ga", 0.0, 0.5, 0.1117], ["Ga", 0.1667, 0.8333, 0.1117], ["Ga", 0.0, 0.0, 0.1117], ["Ga", 0.1667, 0.3333, 0.1117], ["Ga", 0.3333, 0.6667, 0.1117], ["Ga", 0.3333, 0.1667, 0.1117], ["Ga", 0.5, 0.5, 0.1117], ["Ga", 0.6667, 0.8333, 0.1117], ["Ga", 0.5, 0.0, 0.1117], ["Ga", 0.6667, 0.3333, 0.1117], ["Ga", 0.8333, 0.6667, 0.1117], ["Ga", 0.8333, 0.1667, 0.1117], ["N", 0.1667, 0.6667, 0.1254], ["N", 0.3333, 1.0, 0.1254], ["N", 0.1667, 0.1667, 0.1254], ["N", 0.3333, 0.5, 0.1254], ["N", 0.5, 0.8333, 0.1254], ["N", 0.5, 0.3333, 0.1254], ["N", 0.6667, 0.6667, 0.1254], ["N", 0.8333, 1.0, 0.1254], ["N", 0.6667, 0.1667, 0.1254], ["N", 0.8333, 0.5, 0.1254], ["N", 0.0, 0.8333, 0.1254], ["N", 1.0, 0.3333, 0.1254], ["Ga", 0.1667, 0.6667, 0.1675], ["Ga", 0.3333, 1.0, 0.1675], ["Ga", 0.1667, 0.1667, 0.1675], ["Ga", 0.3333, 0.5, 0.1675], ["Ga", 0.5, 0.8333, 0.1675], ["Ga", 0.5, 0.3333, 0.1675], ["Ga", 0.6667, 0.6667, 0.1675], ["Ga", 0.8333, 1.0, 0.1675], ["Ga", 0.6667, 0.1667, 0.1675], ["Ga", 0.8333, 0.5, 0.1675], ["Ga", 0.0, 0.8333, 0.1675], ["Ga", 1.0, 0.3333, 0.1675], ["N", 0.0, 0.5, 0.1813], ["N", 0.1667, 0.8333, 0.1813], ["N", 0.0, 0.0, 0.1813], ["N", 0.1667, 0.3333, 0.1813], ["N", 0.3333, 0.6667, 0.1813], ["N", 0.3333, 0.1667, 0.1813], ["N", 0.5, 0.5, 0.1813], ["N", 0.6667, 0.8333, 0.1813], ["N", 0.5, 0.0, 0.1813], ["N", 0.6667, 0.3333, 0.1813], ["N", 0.8333, 0.6667, 0.1813], ["N", 0.8333, 0.1667, 0.1813], ["Ga", 0.0, 0.5, 0.2234], ["Ga", 0.1667, 0.8333, 0.2234], ["Ga", 0.0, 0.0, 0.2234], ["Ga", 0.1667, 0.3333, 0.2234], ["Ga", 0.3333, 0.6667, 0.2234], ["Ga", 0.3333, 0.1667, 0.2234], ["Ga", 0.5, 0.5, 0.2234], ["Ga", 0.6667, 0.8333, 0.2234], ["Ga", 0.5, 0.0, 0.2234], ["Ga", 0.6667, 0.3333, 0.2234], ["Ga", 0.8333, 0.6667, 0.2234], ["Ga", 0.8333, 0.1667, 0.2234], ["N", 0.1667, 0.6667, 0.2371], ["N", 0.3333, 1.0, 0.2371], ["N", 0.1667, 0.1667, 0.2371], ["N", 0.3333, 0.5, 0.2371], ["N", 0.5, 0.8333, 0.2371], ["N", 0.5, 0.3333, 0.2371], ["N", 0.6667, 0.6667, 0.2371], ["N", 0.8333, 1.0, 0.2371], ["N", 0.6667, 0.1667, 0.2371], ["N", 0.8333, 0.5, 0.2371], ["N", 0.0, 0.8333, 0.2371], ["N", 1.0, 0.3333, 0.2371], ["H", 0.3333, 1.0, 0.2591], ["H", 0.1667, 0.1667, 0.2591], ["H", 0.3333, 0.5, 0.2591], ["H", 0.5, 0.8333, 0.2591], ["H", 0.6667, 0.6667, 0.2591], ["H", 0.6667, 0.1667, 0.2591], ["H", 0.8333, 0.5, 0.2591], ["H", 0.0, 0.8333, 0.2591], ["H", 1.0, 0.3333, 0.2591], ["O", 0.1146, 0.1188, 0.6924], ["Hf", 0.3544, 0.3783, 0.6591], ["O", 0.687, 0.6994, 0.914], ["O", 0.0558, 0.6567, 0.7457], ["O", 0.9888, 0.8149, 0.9033], ["O", 0.5745, 0.1505, 0.7953], ["Al", 0.7526, 0.7298, 0.6669], ["O", 0.8276, 0.6781, 0.9594], ["O", 0.4419, 0.5959, 0.8992], ["O", 0.8239, 0.2035, 0.9613], ["Al", 0.9466, 0.8447, 0.867], ["Hf", 0.5598, 0.4333, 0.7215], ["O", 0.3306, 0.6641, 0.9606], ["O", 0.2454, 0.7228, 0.6918], ["O", 0.7106, 0.5612, 0.8039], ["Hf", 0.2271, 0.8402, 0.7245], ["Hf", 0.1414, 0.5158, 0.6688], ["O", 0.834, 0.6505, 0.6449], ["Al", 0.1749, 0.667, 0.9483], ["O", 0.2921, 0.4804, 0.6878], ["Hf", 0.5333, 0.2386, 0.8762], ["O", 0.3708, 0.0004, 0.6875], ["O", 0.3053, 0.7886, 0.8085], ["O", 0.2991, 0.6772, 0.6424], ["O", 0.8828, 0.8004, 0.7538], ["O", 0.9754, 0.5108, 0.6952], ["O", 0.3269, 0.1872, 0.6431], ["O", 0.5031, 0.2544, 0.749], ["O", 0.8687, 0.3239, 0.7393], ["O", 0.0847, 0.8647, 0.698], ["Hf", 0.6033, 0.7872, 0.8765], ["O", 0.8473, 0.8788, 0.6907], ["O", 0.5202, 0.5129, 0.6403], ["O", 0.4457, 0.4845, 0.7461], ["O", 0.1887, 0.3783, 0.6396], ["O", 0.9345, 0.2887, 0.8988], ["O", 0.019, 0.5048, 0.9576], ["Hf", 0.3157, 0.1579, 0.7674], ["O", 0.001, 0.5095, 0.8537], ["Hf", 0.9848, 0.9436, 0.7244], ["Hf", 0.8724, 0.8547, 0.9337], ["O", 0.0228, 0.0132, 0.6434], ["O", 0.1577, 0.4564, 0.7394], ["O", 0.6626, 0.3548, 0.9595], ["Al", 0.8052, 0.1491, 0.7273], ["O", 0.5825, 0.701, 0.8379], ["Hf", 0.7, 0.294, 0.7642], ["O", 0.3819, 0.9132, 0.7523], ["O", 0.6946, 0.5767, 0.6905], ["O", 0.0258, 0.2977, 0.6873], ["Hf", 0.9099, 0.0854, 0.6724], ["Hf", 0.6526, 0.1027, 0.833], ["O", 0.9281, 0.0948, 0.7268], ["Hf", 0.8867, 0.1077, 0.8794], ["Hf", 0.3753, 0.4063, 0.8841], ["Hf", 0.5256, 0.5187, 0.8193], ["O", 0.3859, 0.0526, 0.9058], ["O", 0.8212, 0.8906, 0.8728], ["Hf", 0.1782, 0.8479, 0.8217], ["O", 0.0122, 0.9819, 0.9636], ["Al", 0.526, 0.9886, 0.7751], ["O", 0.4084, 0.603, 0.7984], ["O", 0.5791, 0.9246, 0.8052], ["Hf", 0.1815, 0.0102, 0.6664], ["Hf", 0.2115, 0.1676, 0.8345], ["O", 0.2007, 0.2409, 0.7537], ["Hf", 0.5052, 0.6975, 0.9387], ["Hf", 0.5845, 0.1392, 0.6744], ["Hf", 0.8842, 0.6401, 0.7702], ["Hf", 0.677, 0.5193, 0.9339], ["Hf", 0.4879, 0.162, 0.94], ["O", 0.0524, 0.1778, 0.8531], ["O", 0.9527, 0.0532, 0.9166], ["O", 0.6806, 0.0023, 0.8684], ["O", 0.6865, 0.8378, 0.9592], ["O", 0.3225, 0.173, 0.9596], ["O", 0.8476, 0.515, 0.913], ["O", 0.8481, 0.1462, 0.6402], ["O", 0.3356, 0.2004, 0.8652], ["O", 0.6509, 0.3196, 0.6967], ["O", 0.7263, 0.0996, 0.6924], ["Al", 0.4429, 0.7573, 0.8195], ["O", 0.5233, 0.5333, 0.9589], ["O", 0.1806, 0.9886, 0.7447], ["O", 0.6688, 0.0916, 0.7519], ["O", 0.141, 0.3092, 0.9636], ["O", 0.9812, 0.495, 0.6422], ["O", 0.2722, 0.4088, 0.8483], ["O", 0.6894, 0.3079, 0.8466], ["O", 0.3502, 0.3219, 0.8005], ["O", 0.9982, 0.6967, 0.8065], ["O", 0.5459, 0.4379, 0.8557], ["O", 0.6545, 0.2278, 0.9101], ["Hf", 0.3678, 0.8761, 0.887], ["O", 0.1121, 0.3835, 0.8002], ["Hf", 0.1452, 0.1707, 0.941], ["O", 0.7041, 0.8241, 0.6439], ["Hf", 0.8087, 0.4803, 0.67], ["O", 0.476, 0.0503, 0.8561], ["O", 0.2592, 0.0495, 0.8044], ["O", 0.1846, 0.8048, 0.8635], ["O", 0.5105, 0.8453, 0.9112], ["O", 0.3779, 0.3132, 0.6986], ["Hf", 0.8483, 0.3324, 0.9312], ["Al", 0.3288, 0.8382, 0.6606], ["Al", 0.0162, 0.488, 0.7314], ["O", 0.4921, 0.9797, 0.6435], ["O", 0.7371, 0.4844, 0.7463], ["O", 0.1974, 0.8645, 0.642], ["O", 0.2174, 0.2844, 0.9071], ["O", 0.5001, 0.0276, 0.9629], ["O", 0.0768, 0.956, 0.843], ["O", 0.427, 0.7799, 0.8575], ["Hf", 0.1803, 0.309, 0.7133], ["O", 0.679, 0.3071, 0.6439], ["O", 0.1672, 0.8067, 0.962], ["Hf", 0.0161, 0.6463, 0.8883], ["O", 0.5142, 0.3613, 0.9102], ["Hf", 0.8285, 0.5014, 0.8312], ["Hf", 0.2763, 0.4427, 0.7734], ["Hf", 0.0656, 0.3691, 0.8399], ["O", 0.8425, 0.4261, 0.7924], ["O", 0.195, 0.6964, 0.9106], ["O", 0.8818, 0.6656, 0.8585], ["O", 0.8618, 0.2123, 0.838]]}, "structure_after_r2scan": {"lattice_angstrom": [[9.567, 5.524, 0.0], [-9.567, 5.524, 0.0], [0.0, 0.0, 46.511]], "sites_fractional": [["Ga", 0.9957, 0.4979, 0.6027], ["Ga", 0.1675, 0.8332, 0.6024], ["Ga", 0.999, 0.0006, 0.6036], ["Ga", 0.1651, 0.3367, 0.6008], ["Ga", 0.3306, 0.6653, 0.6035], ["Ga", 0.3328, 0.1676, 0.6023], ["Ga", 0.5064, 0.5048, 0.6008], ["Ga", 0.6709, 0.8306, 0.6057], ["Ga", 0.5008, 0.9953, 0.6032], ["Ga", 0.6663, 0.3269, 0.6034], ["Ga", 0.8336, 0.6645, 0.6042], ["Ga", 0.8346, 0.1632, 0.6024], ["N", 0.1636, 0.6653, 0.5891], ["N", 0.3358, 0.0015, 0.5895], ["N", 0.1661, 0.1677, 0.5892], ["N", 0.3367, 0.5034, 0.5885], ["N", 0.502, 0.8294, 0.5905], ["N", 0.5019, 0.3319, 0.5896], ["N", 0.6725, 0.6684, 0.5888], ["N", 0.8333, 0.9961, 0.589], ["N", 0.6659, 0.162, 0.5895], ["N", 0.8289, 0.4968, 0.5897], ["N", 0.9999, 0.8326, 0.5904], ["N", 0.9975, 0.3334, 0.5885], ["Ga", 0.1663, 0.6664, 0.5474], ["Ga", 0.3341, 0.0004, 0.5474], ["Ga", 0.1662, 0.1664, 0.5473], ["Ga", 0.334, 0.5012, 0.547], ["Ga", 0.501, 0.8325, 0.5482], ["Ga", 0.5006, 0.3331, 0.5474], ["Ga", 0.6683, 0.6681, 0.5474], ["Ga", 0.833, 0.9988, 0.5476], ["Ga", 0.6665, 0.1659, 0.5475], ["Ga", 0.8325, 0.4999, 0.5477], ["Ga", 0.9995, 0.8331, 0.5479], ["Ga", 0.9993, 0.3334, 0.547], ["N", 0.0, 0.5, 0.5336], ["N", 0.1667, 0.8333, 0.5336], ["N", 0.0, 0.0, 0.5336], ["N", 0.1667, 0.3333, 0.5336], ["N", 0.3333, 0.6667, 0.5336], ["N", 0.3333, 0.1667, 0.5336], ["N", 0.5, 0.5, 0.5336], ["N", 0.6667, 0.8333, 0.5336], ["N", 0.5, 0.0, 0.5336], ["N", 0.6667, 0.3333, 0.5336], ["N", 0.8333, 0.6667, 0.5336], ["N", 0.8333, 0.1667, 0.5336], ["Ga", 0.0, 0.5, 0.4916], ["Ga", 0.1667, 0.8333, 0.4916], ["Ga", 0.0, 0.0, 0.4916], ["Ga", 0.1667, 0.3333, 0.4916], ["Ga", 0.3333, 0.6667, 0.4916], ["Ga", 0.3333, 0.1667, 0.4916], ["Ga", 0.5, 0.5, 0.4916], ["Ga", 0.6667, 0.8333, 0.4916], ["Ga", 0.5, 0.0, 0.4916], ["Ga", 0.6667, 0.3333, 0.4916], ["Ga", 0.8333, 0.6667, 0.4916], ["Ga", 0.8333, 0.1667, 0.4916], ["N", 0.1667, 0.6667, 0.4778], ["N", 0.3333, 1.0, 0.4778], ["N", 0.1667, 0.1667, 0.4778], ["N", 0.3333, 0.5, 0.4778], ["N", 0.5, 0.8333, 0.4778], ["N", 0.5, 0.3333, 0.4778], ["N", 0.6667, 0.6667, 0.4778], ["N", 0.8333, 1.0, 0.4778], ["N", 0.6667, 0.1667, 0.4778], ["N", 0.8333, 0.5, 0.4778], ["N", 0.0, 0.8333, 0.4778], ["N", 1.0, 0.3333, 0.4778], ["Ga", 0.1667, 0.6667, 0.4357], ["Ga", 0.3333, 1.0, 0.4357], ["Ga", 0.1667, 0.1667, 0.4357], ["Ga", 0.3333, 0.5, 0.4357], ["Ga", 0.5, 0.8333, 0.4357], ["Ga", 0.5, 0.3333, 0.4357], ["Ga", 0.6667, 0.6667, 0.4357], ["Ga", 0.8333, 1.0, 0.4357], ["Ga", 0.6667, 0.1667, 0.4357], ["Ga", 0.8333, 0.5, 0.4357], ["Ga", 0.0, 0.8333, 0.4357], ["Ga", 1.0, 0.3333, 0.4357], ["N", 0.0, 0.5, 0.422], ["N", 0.1667, 0.8333, 0.422], ["N", 0.0, 0.0, 0.422], ["N", 0.1667, 0.3333, 0.422], ["N", 0.3333, 0.6667, 0.422], ["N", 0.3333, 0.1667, 0.422], ["N", 0.5, 0.5, 0.422], ["N", 0.6667, 0.8333, 0.422], ["N", 0.5, 0.0, 0.422], ["N", 0.6667, 0.3333, 0.422], ["N", 0.8333, 0.6667, 0.422], ["N", 0.8333, 0.1667, 0.422], ["Ga", 0.0, 0.5, 0.3799], ["Ga", 0.1667, 0.8333, 0.3799], ["Ga", 0.0, 0.0, 0.3799], ["Ga", 0.1667, 0.3333, 0.3799], ["Ga", 0.3333, 0.6667, 0.3799], ["Ga", 0.3333, 0.1667, 0.3799], ["Ga", 0.5, 0.5, 0.3799], ["Ga", 0.6667, 0.8333, 0.3799], ["Ga", 0.5, 0.0, 0.3799], ["Ga", 0.6667, 0.3333, 0.3799], ["Ga", 0.8333, 0.6667, 0.3799], ["Ga", 0.8333, 0.1667, 0.3799], ["N", 0.1667, 0.6667, 0.3661], ["N", 0.3333, 1.0, 0.3661], ["N", 0.1667, 0.1667, 0.3661], ["N", 0.3333, 0.5, 0.3661], ["N", 0.5, 0.8333, 0.3661], ["N", 0.5, 0.3333, 0.3661], ["N", 0.6667, 0.6667, 0.3661], ["N", 0.8333, 1.0, 0.3661], ["N", 0.6667, 0.1667, 0.3661], ["N", 0.8333, 0.5, 0.3661], ["N", 0.0, 0.8333, 0.3661], ["N", 1.0, 0.3333, 0.3661], ["H", 0.3333, 1.0, 0.3442], ["H", 0.1667, 0.1667, 0.3442], ["H", 0.3333, 0.5, 0.3442], ["H", 0.5, 0.8333, 0.3442], ["H", 0.6667, 0.6667, 0.3442], ["H", 0.6667, 0.1667, 0.3442], ["H", 0.8333, 0.5, 0.3442], ["H", 0.0, 0.8333, 0.3442], ["H", 1.0, 0.3333, 0.3442], ["Ga", 0.0003, 0.4985, 0.9986], ["Ga", 0.1663, 0.8333, 0.9997], ["Ga", 0.0002, 0.998, 0.0029], ["Ga", 0.1628, 0.3335, 0.0019], ["Ga", 0.3323, 0.6667, 0.0017], ["Ga", 0.3291, 0.1662, 0.0005], ["Ga", 0.5015, 0.5033, 0.9992], ["Ga", 0.6716, 0.8379, 0.9994], ["Ga", 0.4988, 0.0025, 0.0011], ["Ga", 0.6669, 0.3353, 0.0002], ["Ga", 0.8352, 0.6698, 0.9995], ["Ga", 0.8321, 0.1716, 0.9989], ["N", 0.1654, 0.6639, 0.0142], ["N", 0.3306, 0.0012, 0.0143], ["N", 0.1659, 0.167, 0.015], ["N", 0.3345, 0.5002, 0.0136], ["N", 0.502, 0.8348, 0.0131], ["N", 0.4987, 0.3351, 0.0129], ["N", 0.668, 0.6692, 0.0137], ["N", 0.8341, 0.0049, 0.0133], ["N", 0.666, 0.1699, 0.0144], ["N", 0.8348, 0.5019, 0.0126], ["N", 0.9995, 0.8309, 0.0147], ["N", 0.9975, 0.3351, 0.0145], ["Ga", 0.1658, 0.6659, 0.0558], ["Ga", 0.3326, 0.9999, 0.0558], ["Ga", 0.167, 0.1668, 0.0564], ["Ga", 0.3339, 0.5, 0.0558], ["Ga", 0.5007, 0.8338, 0.0556], ["Ga", 0.4999, 0.3337, 0.0554], ["Ga", 0.6671, 0.6671, 0.0555], ["Ga", 0.833, 0.0011, 0.0556], ["Ga", 0.667, 0.1674, 0.0558], ["Ga", 0.8342, 0.5006, 0.0552], ["Ga", 0.0, 0.8322, 0.0561], ["Ga", 0.9991, 0.3338, 0.0558], ["N", 0.0, 0.5, 0.0696], ["N", 0.1667, 0.8333, 0.0696], ["N", 0.0, 0.0, 0.0696], ["N", 0.1667, 0.3333, 0.0696], ["N", 0.3333, 0.6667, 0.0696], ["N", 0.3333, 0.1667, 0.0696], ["N", 0.5, 0.5, 0.0696], ["N", 0.6667, 0.8333, 0.0696], ["N", 0.5, 0.0, 0.0696], ["N", 0.6667, 0.3333, 0.0696], ["N", 0.8333, 0.6667, 0.0696], ["N", 0.8333, 0.1667, 0.0696], ["Ga", 0.0, 0.5, 0.1117], ["Ga", 0.1667, 0.8333, 0.1117], ["Ga", 0.0, 0.0, 0.1117], ["Ga", 0.1667, 0.3333, 0.1117], ["Ga", 0.3333, 0.6667, 0.1117], ["Ga", 0.3333, 0.1667, 0.1117], ["Ga", 0.5, 0.5, 0.1117], ["Ga", 0.6667, 0.8333, 0.1117], ["Ga", 0.5, 0.0, 0.1117], ["Ga", 0.6667, 0.3333, 0.1117], ["Ga", 0.8333, 0.6667, 0.1117], ["Ga", 0.8333, 0.1667, 0.1117], ["N", 0.1667, 0.6667, 0.1254], ["N", 0.3333, 1.0, 0.1254], ["N", 0.1667, 0.1667, 0.1254], ["N", 0.3333, 0.5, 0.1254], ["N", 0.5, 0.8333, 0.1254], ["N", 0.5, 0.3333, 0.1254], ["N", 0.6667, 0.6667, 0.1254], ["N", 0.8333, 1.0, 0.1254], ["N", 0.6667, 0.1667, 0.1254], ["N", 0.8333, 0.5, 0.1254], ["N", 0.0, 0.8333, 0.1254], ["N", 1.0, 0.3333, 0.1254], ["Ga", 0.1667, 0.6667, 0.1675], ["Ga", 0.3333, 1.0, 0.1675], ["Ga", 0.1667, 0.1667, 0.1675], ["Ga", 0.3333, 0.5, 0.1675], ["Ga", 0.5, 0.8333, 0.1675], ["Ga", 0.5, 0.3333, 0.1675], ["Ga", 0.6667, 0.6667, 0.1675], ["Ga", 0.8333, 1.0, 0.1675], ["Ga", 0.6667, 0.1667, 0.1675], ["Ga", 0.8333, 0.5, 0.1675], ["Ga", 0.0, 0.8333, 0.1675], ["Ga", 1.0, 0.3333, 0.1675], ["N", 0.0, 0.5, 0.1813], ["N", 0.1667, 0.8333, 0.1813], ["N", 0.0, 0.0, 0.1813], ["N", 0.1667, 0.3333, 0.1813], ["N", 0.3333, 0.6667, 0.1813], ["N", 0.3333, 0.1667, 0.1813], ["N", 0.5, 0.5, 0.1813], ["N", 0.6667, 0.8333, 0.1813], ["N", 0.5, 0.0, 0.1813], ["N", 0.6667, 0.3333, 0.1813], ["N", 0.8333, 0.6667, 0.1813], ["N", 0.8333, 0.1667, 0.1813], ["Ga", 0.0, 0.5, 0.2234], ["Ga", 0.1667, 0.8333, 0.2234], ["Ga", 0.0, 0.0, 0.2234], ["Ga", 0.1667, 0.3333, 0.2234], ["Ga", 0.3333, 0.6667, 0.2234], ["Ga", 0.3333, 0.1667, 0.2234], ["Ga", 0.5, 0.5, 0.2234], ["Ga", 0.6667, 0.8333, 0.2234], ["Ga", 0.5, 0.0, 0.2234], ["Ga", 0.6667, 0.3333, 0.2234], ["Ga", 0.8333, 0.6667, 0.2234], ["Ga", 0.8333, 0.1667, 0.2234], ["N", 0.1667, 0.6667, 0.2371], ["N", 0.3333, 1.0, 0.2371], ["N", 0.1667, 0.1667, 0.2371], ["N", 0.3333, 0.5, 0.2371], ["N", 0.5, 0.8333, 0.2371], ["N", 0.5, 0.3333, 0.2371], ["N", 0.6667, 0.6667, 0.2371], ["N", 0.8333, 1.0, 0.2371], ["N", 0.6667, 0.1667, 0.2371], ["N", 0.8333, 0.5, 0.2371], ["N", 0.0, 0.8333, 0.2371], ["N", 1.0, 0.3333, 0.2371], ["H", 0.3333, 1.0, 0.2591], ["H", 0.1667, 0.1667, 0.2591], ["H", 0.3333, 0.5, 0.2591], ["H", 0.5, 0.8333, 0.2591], ["H", 0.6667, 0.6667, 0.2591], ["H", 0.6667, 0.1667, 0.2591], ["H", 0.8333, 0.5, 0.2591], ["H", 0.0, 0.8333, 0.2591], ["H", 1.0, 0.3333, 0.2591], ["O", 0.1098, 0.1147, 0.6933], ["Hf", 0.3506, 0.3766, 0.6587], ["O", 0.6825, 0.6984, 0.914], ["O", 0.0478, 0.6512, 0.7457], ["O", 0.9826, 0.8125, 0.9033], ["O", 0.5666, 0.1467, 0.795], ["Al", 0.7477, 0.7264, 0.6667], ["O", 0.8239, 0.6767, 0.9593], ["O", 0.4377, 0.5933, 0.8995], ["O", 0.8236, 0.2029, 0.9609], ["Al", 0.9413, 0.8429, 0.8671], ["Hf", 0.5533, 0.4292, 0.7215], ["O", 0.3265, 0.6626, 0.9607], ["O", 0.2391, 0.7206, 0.6916], ["O", 0.7038, 0.5598, 0.8037], ["Hf", 0.2183, 0.8344, 0.7248], ["Hf", 0.1372, 0.5139, 0.6691], ["O", 0.8292, 0.6473, 0.6448], ["Al", 0.1711, 0.6662, 0.9482], ["O", 0.289, 0.479, 0.6876], ["Hf", 0.5282, 0.2359, 0.876], ["O", 0.3657, 0.9983, 0.6874], ["O", 0.2989, 0.7866, 0.809], ["O", 0.2953, 0.6763, 0.6424], ["O", 0.8784, 0.7987, 0.7543], ["O", 0.97, 0.5052, 0.6955], ["O", 0.3226, 0.185, 0.643], ["O", 0.4963, 0.2511, 0.7488], ["O", 0.8624, 0.3193, 0.7395], ["O", 0.0782, 0.8605, 0.698], ["Hf", 0.5982, 0.7852, 0.8764], ["O", 0.8422, 0.8744, 0.6906], ["O", 0.5173, 0.5103, 0.6404], ["O", 0.434, 0.4756, 0.7456], ["O", 0.185, 0.3758, 0.6395], ["O", 0.931, 0.2882, 0.8987], ["O", 0.0151, 0.505, 0.9577], ["Hf", 0.3091, 0.1555, 0.7673], ["O", 0.9924, 0.506, 0.8537], ["Hf", 0.9782, 0.9402, 0.7246], ["Hf", 0.8678, 0.854, 0.9337], ["O", 0.0194, 0.0117, 0.6436], ["O", 0.1522, 0.4538, 0.7394], ["O", 0.6591, 0.3544, 0.9594], ["Al", 0.7979, 0.1441, 0.7276], ["O", 0.5759, 0.7, 0.8375], ["Hf", 0.6931, 0.2902, 0.7641], ["O", 0.3739, 0.907, 0.7524], ["O", 0.6897, 0.5731, 0.6904], ["O", 0.0237, 0.2941, 0.6874], ["Hf", 0.9044, 0.0821, 0.6728], ["Hf", 0.6467, 0.1001, 0.8328], ["O", 0.9179, 0.0874, 0.7269], ["Hf", 0.8806, 0.1053, 0.8793], ["Hf", 0.3709, 0.4045, 0.8839], ["Hf", 0.5195, 0.5178, 0.819], ["O", 0.3815, 0.0506, 0.9058], ["O", 0.8156, 0.8886, 0.8726], ["Hf", 0.1715, 0.846, 0.8216], ["O", 0.0084, 0.9812, 0.9636], ["Al", 0.5187, 0.9843, 0.7751], ["O", 0.4007, 0.6007, 0.798], ["O", 0.5726, 0.9215, 0.8052], ["Hf", 0.1768, 0.0082, 0.667], ["Hf", 0.2045, 0.165, 0.8344], ["O", 0.1912, 0.2357, 0.754], ["Hf", 0.5005, 0.696, 0.9386], ["Hf", 0.5799, 0.1365, 0.6746], ["Hf", 0.8769, 0.637, 0.7703], ["Hf", 0.673, 0.5184, 0.9336], ["Hf", 0.4826, 0.1609, 0.9399], ["O", 0.0465, 0.1762, 0.8532], ["O", 0.9475, 0.0514, 0.9164], ["O", 0.675, 0.0003, 0.8681], ["O", 0.6823, 0.8364, 0.9591], ["O", 0.3183, 0.1726, 0.9597], ["O", 0.8438, 0.5138, 0.9132], ["O", 0.8433, 0.1452, 0.6406], ["O", 0.332, 0.1998, 0.8645], ["O", 0.6471, 0.3161, 0.6969], ["O", 0.7208, 0.0957, 0.6926], ["Al", 0.4369, 0.7545, 0.8195], ["O", 0.5198, 0.5323, 0.959], ["O", 0.1764, 0.9869, 0.7442], ["O", 0.6609, 0.087, 0.7519], ["O", 0.1399, 0.3096, 0.9635], ["O", 0.977, 0.4922, 0.6422], ["O", 0.2659, 0.4076, 0.8486], ["O", 0.6829, 0.3043, 0.8464], ["O", 0.3447, 0.3202, 0.8005], ["O", 0.992, 0.6938, 0.8066], ["O", 0.5413, 0.4376, 0.8552], ["O", 0.6502, 0.2266, 0.9101], ["Hf", 0.3615, 0.8735, 0.8869], ["O", 0.1036, 0.3776, 0.8005], ["Hf", 0.1401, 0.1692, 0.941], ["O", 0.6991, 0.8207, 0.6439], ["Hf", 0.8044, 0.4773, 0.6703], ["O", 0.4708, 0.0475, 0.856], ["O", 0.25, 0.0464, 0.8041], ["O", 0.1788, 0.8026, 0.8633], ["O", 0.5047, 0.8426, 0.9111], ["O", 0.3732, 0.3092, 0.698], ["Hf", 0.8441, 0.3312, 0.9309], ["Al", 0.3241, 0.8367, 0.6607], ["Al", 0.0097, 0.4829, 0.7317], ["O", 0.4878, 0.9779, 0.6434], ["O", 0.7297, 0.4814, 0.7464], ["O", 0.1932, 0.8634, 0.6421], ["O", 0.2142, 0.2798, 0.9068], ["O", 0.4983, 0.0291, 0.9628], ["O", 0.0722, 0.9548, 0.8434], ["O", 0.4209, 0.7772, 0.8576], ["Hf", 0.1799, 0.308, 0.7134], ["O", 0.674, 0.3048, 0.6439], ["O", 0.1668, 0.8077, 0.9619], ["Hf", 0.0108, 0.6443, 0.8881], ["O", 0.5105, 0.3604, 0.9099], ["Hf", 0.8212, 0.4991, 0.8312], ["Hf", 0.2671, 0.4381, 0.7738], ["Hf", 0.0587, 0.3667, 0.8402], ["O", 0.8334, 0.4229, 0.7925], ["O", 0.189, 0.6932, 0.9105], ["O", 0.876, 0.6645, 0.8584], ["O", 0.8558, 0.2094, 0.838]]}, "definitions": "The barrier for holes is the channel's valence edge less the insulator's, and that for electrons is the insulator's conduction edge less the channel's. By our own rule, the glass's valence edge passes over one filled level for every 20 anions, which in oxides usually puts it 0.2 to 0.7 eV under the highest, and with nitrogen can put it further. Its conduction edge passes over up to as many empty levels that are spread over fewer than ten atoms.", "run_times": ["r²SCAN and HSE06 on the channel's crystal (4 atoms): 11 s on 16 vCPUs (Intel Xeon).", "melt, quench and vibrations of the glass with PET-MAD, 6 runs (116 atoms): 1,861 to 2,797 s each on 4 vCPUs (AMD EPYC).", "r²SCAN relaxation of the glass in the DFT code, 6 runs (116 atoms): 190 to 754 s each on 16 vCPUs (AMD EPYC, Intel Xeon).", "levels of the glass in the DFT code, once with HSE06 and twice with dielectric-dependent PBE0, 6 runs (116 atoms): 586 to 992 s each on 16 vCPUs (AMD EPYC, Intel Xeon).", "melt and quench of the insulator on the channel with PET-MAD, 10 runs (293 atoms): 662 to 1,706 s each on 16 vCPUs (AMD EPYC, Intel Xeon).", "r²SCAN relaxation of the stack in the DFT code, 10 runs (383 atoms): 480 to 2,943 s each on 16 vCPUs (AMD EPYC, Intel Xeon)."]}